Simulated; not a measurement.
{"formula": "LuBiO3", "space_group": "R3c", "property": "relaxed structure and formation energy", "method": {"name": "r²SCAN", "program": "dft", "known_error": "On oxides and halides in our tests, it missed measured formation enthalpies by 0.07 eV per atom and volumes by 1% on average. Its competing phases and elements may have used any of our builds. Put on one zero, their energies agreed within 0.13 meV per atom in nine of ten, but about one magnetic run in fifty ended in another state."}, "notes": ["A learned potential took the relaxation's first steps, and DFT finished it. No distortion of lower symmetry was looked for, except any that an order of spins or orbitals brings, so the crystal may be unstable against one.", "The values with spin–orbit coupling rest on a further run, with no atom moved. All the others leave it out. In our tests on four compounds of Pb, formation energies lay 0.12 eV per atom below measured enthalpies on average without the coupling, and 0.03 below with it.", "The hull is built from a list of measured and predicted phases of these elements, in the same method. Most of those were relaxed by a learned potential and then loosely by DFT, which in a few left the potential's cell as it was.", "Without spin–orbit coupling, which lowers free atoms of Tl, Pb, Bi and Po, the cohesive energy is too high.", "The formation energy is relative to hcp Lu (ferromagnetic in r²SCAN, unlike the real metal; the moments lower that metal by about 25 meV per Lu atom), rhombohedral Bi and O₂ molecules.", "The relaxed crystal is itself among the listed phases, one from the Materials Project.", "With spin–orbit coupling a gap in r²SCAN is usually too narrow, so it needn't be nearer the real one than the gap without."], "structure": {"cell": {"a": 5.955, "c": 14.895}, "sites": [["Lu", "6a", 0, 0, 0], ["Bi", "6a", 0, 0, 0.2121], ["O", "18b", 0.0369, 0.4258, 0.2755]], "relaxed_in": "r²SCAN", "before_relaxation": {"source": "a calculated one from the Materials Project", "space_group": "R3c", "cell": {"a": 5.924, "c": 14.955}, "sites": [["Lu", "6a", 0, 0, 0], ["Bi", "6a", 0, 0, 0.2146], ["O", "18b", 0.0326, 0.4122, 0.2715]]}}, "values": {"formation_energy_eV_per_atom": -2.53, "energy_above_hull_meV_per_atom": 42, "cohesive_energy_eV_per_atom": 5.56, "band_gap_eV": 3.48, "gap_is_direct": false, "least_direct_gap_eV": 3.7, "density_g_per_cm3": 9.41, "volume_Å3_per_atom": 15.25, "magnetic_order": "none", "formation_energy_with_spin_orbit_eV_per_atom": -2.437, "band_gap_with_spin_orbit_eV": 2.98, "least_direct_gap_with_spin_orbit_eV": 3.13, "dimensions_of_bonding": 3, "is_polar": true, "nearest_neighbours_Å": {"Lu–O": 2.17, "Bi–O": 2.24}, "neighbours": {"Lu": "6 O (3 at 2.17 and 3 at 2.30 Å) [LuO₆ octahedron, angles 76 to 105°]", "Bi": "6 O (3 at 2.24 and 3 at 2.61 Å)", "O": "2 Lu at 2.17 and 2.30 Å and 2 Bi at 2.24 and 2.61 Å"}, "shortest_distances_of_other_pairs_Å": {"Lu–Bi": 3.16}, "lowest_mixture_of_other_formulas": [{"formula": "Bi2O3", "space_group": "P2_1/c", "share_of_atoms": 0.5, "formation_energy_eV_per_atom": -1.284, "structure_is_from": "the Materials Project"}, {"formula": "Lu2O3", "space_group": "Ia-3", "share_of_atoms": 0.5, "formation_energy_eV_per_atom": -3.86, "structure_is_from": "the Materials Project"}], "energy_above_that_mixture_meV_per_atom": 42}, "notes_on_the_results": {"notes": ["Through its 6 O, Lu shares a face with 1 Bi, edges with 3 Bi, and corners with 6 Lu (Lu–O–Lu 144°) and 3 Bi. Through its 6 O, Bi shares a face with 1 Lu, edges with 3 Lu, and corners with 3 Lu and 6 Bi (Bi–O–Bi 122°).", "Another structure of this formula, one built by analogy in space group C2/c, lies 11 meV per atom below the crystal. That structure has a formation energy of −2.541 eV per atom and 15.5 Å³ per atom, and is listed with 20 atoms in its primitive cell. On its own mesh of k-points, that structure's gap is 3.3 eV in r²SCAN.", "No moments survive from a start with parallel spins.", "The band gap is indirect, from the zone-boundary point k = (0, 0, 1.5) to the zone-boundary point k = (0, 0.5, 1). The least direct gap lies at a point near k = (0.07, 0.47, 1). Here k is in the reciprocal axes of the conventional cell.", "Without spin–orbit coupling, a wide gap in r²SCAN of an oxide of Bi is typically within about 10% of the measured edge of absorption."]}, "run_times": {"relaxation_and_ground_state": ["The learned potential PET-MAD, first guess at the structure, which DFT may not use (10 atoms): 13 s on 4 vCPUs (Intel Xeon).", "r²SCAN single point, 3 runs (10 atoms): from 7 s (50 k-points) to 13 s (320 k-points) on 4 vCPUs (AMD EPYC), summing to 30 s.", "r²SCAN relaxation (10 atoms, 4×4×4 k-mesh, 9 steps): 13 s on 4 vCPUs (AMD EPYC).", "r²SCAN single point with band energies, 3 runs (10 atoms, 4×4×4 k-mesh): from 9 s (bands at 26 k-points) to 16 s (bands at 45 k-points) on 4 vCPUs (AMD EPYC), summing to 40 s.", "r²SCAN+SOC single point with band energies (10 atoms, 50 k-points, bands at 12 k-points): 20 s on 4 vCPUs (AMD EPYC).", "r²SCAN+SOC single point with band energies (10 atoms, 50 k-points, with a search for the band edges over many further k-points): 15 s on 16 vCPUs (AMD EPYC).", "Together these used 12 vCPU-minutes."]}}